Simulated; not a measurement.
{"formula": "Nb3Sn", "space_group": "Pm-3n", "property": "relaxed structure and ground state", "method": {"name": "PBEsol", "program": "VASP 6.6.1", "in_general": "The crystal is relaxed with density functional theory in VASP, a plane-wave PAW code, using PBEsol, a GGA functional, with spin. DFT starts from a learned potential's guess (PET-MAD or PET-OMat) where that lies near the starting structure, and from the starting structure too where the guess goes far. A few collinear magnetic orders are tried wherever a moment survives, and the relaxation keeps the starting symmetry unless such an order lowers it. All this is at 0 K, for perfectly ordered crystals, without zero-point energy, spin–orbit coupling, a Hubbard U or long-range dispersion forces. VASP gives the energies, forces and stresses, and our own optimiser moves the atoms and the cell, with the stress corrected for the finite cutoff."}, "structure": {"cell": {"a": 5.257}, "sites": [["Nb", "6c", 0.25, 0, 0.5], ["Sn", "2a", 0, 0, 0]], "relaxed_in": "PBEsol", "starting_structure": "a measured one from the Crystallography Open Database", "before_relaxation": {"space_group": "Pm-3n", "cell": {"a": 5.289}, "sites": [["Nb", "6c", 0.25, 0, 0.5], ["Sn", "2a", 0, 0, 0]]}}, "values": {"volume_Å3_per_atom": 18.16, "density_g_per_cm3": 9.09, "formation_energy_eV_per_atom": -0.212, "band_gap_eV": 0.0, "magnetic_order": "none"}, "measured": ["Measured at an unlisted temperature: a = 5.289 Å (Transactions of the Metallurgical Society of AIME 230, 1494, 1964; COD 1523423). The relaxed volume is 1.8% smaller."], "notes_on_the_results": {"notes": ["Relaxed Nb₃Sn: space group Pm-3n, 8 atoms in the primitive cell, 18.16 Å³ per atom, 9.09 g/cm³", "Neighbours: Nb has 10 Nb (2 at 2.63 and 8 at 3.22 Å) and 4 Sn at 2.94 Å. Sn has 12 Nb at 2.94 Å [icosahedron].", "Formation energy: −0.212 eV per atom, from bcc Nb (space group Im-3m) and white Sn (space group I4_1/amd; PBEsol puts this form 30 meV per atom lower than grey Sn).", "Magnetism: no moments. No lower state came from starting with parallel or opposed spins.", "Band gap (PBEsol): none, so it is a metal. The density of states at the Fermi level, averaged over about 0.1 eV, is 1.88 per eV per atom."]}, "run_times": {"this_calculation": ["The learned potential PET-MAD, first guess at the structure, which DFT may not use (8 atoms): 15 s on 4 vCPUs (AMD EPYC).", "VASP, PBEsol single point, 6 runs (8 atoms): from 36 s (500 k-points) to 1.8 min (256 k-points, spin-polarised, light settings) on 16 vCPUs, summing to 5.9 min.", "VASP, PBEsol single point, 3 runs (16 atoms, 128 k-points, spin-polarised, light settings): 2.5 to 2.8 min each on 32 vCPUs, summing to 8.1 min.", "The learned potential PET-OMat, finite-difference Hessian to precondition DFT's relaxation (8 atoms): 11 s on 4 vCPUs (AMD EPYC).", "VASP, PBEsol relaxation (8 atoms, 128 k-points, 3 steps): 79 s on 16 vCPUs (Intel Xeon).", "VASP, PBEsol single point with band energies (8 atoms, 500 k-points, bands at 48 k-points): 2.0 min on 16 vCPUs (Intel Xeon).", "Together these used 6.8 vCPU-hours."]}}